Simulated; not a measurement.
{"material": "amorphous HfO₂ on InP", "family": "amorphous oxides melted in DFT on cubic channels", "design": {"channel": "InP", "host": "Hf", "guest": null, "share": 0.1, "nitrogen": 0}, "what": "one periodic stack of amorphous HfO₂ and InP(001), with two interfaces", "formula": "Hf46In48O104P40", "method": "A stack is periodic, with two abrupt interfaces on InP(001), and has no native oxide, interlayer, hydrogen or fixed charge. Both of the channel's faces end in In. The insulator has just enough extra anions to take the electrons of the faces' cut bonds. The insulator was first melted and quenched between the faces by the learned potential PET-MAD. It was melted again by Langevin dynamics in r²SCAN (420 eV, Γ point, steps of 3 fs, every mass set to 25 u), for 3.6 ps at 4500 K, and cooled over 8.1 ps. The channel was held as the potential had left it, and its outer three planes were freed below 1100 K. Then r²SCAN relaxed it for up to about eight steps at one k-point, with the channel's inner planes held, and lined up the two sides by the potentials at their atoms. The insulator's edges are medians over 6 cells of the glass alone, which PET-MAD quenched and r²SCAN relaxed. They are from PBE0 with 1/ε∞ of exact exchange, in one snapshot of PET-MAD's zero-point and 300 K vibrations. The channel's edges are HSE06's at r²SCAN's lattice, with the valence edge raised as spin–orbit coupling raises r²SCAN's. The code is our DFT code, but for the channel's lattice and spin–orbit shift and the glass's ε∞, which are VASP's.", "check_against_measurements": {"summary": "This method failed its check, on eight pairs whose measured values were already known, all by internal photoemission in one group. The insulator's conduction edge over the channel's valence edge was 0.46 eV off about its mean miss (root mean square), where 0.35 was asked. The same stacks gave about 0.6 without the DFT melt, and one value for every pair would give 0.22. The edge lay 0.4 eV too low on silicon, on average, with ZrO₂'s 0.9 eV too low, and 0.4 eV too high on Ge and GaAs. Barriers for holes weren't scored. The channel's gap, which the barrier for electrons subtracts, is unchecked, as are the density, the permittivity and the bonds.", "properties": {}}, "caveats": ["The channel's faces keep much of the shape that the potential gave them. In trials, about three quarters of silicon's bonds to the insulator outlasted the DFT melt, and a third of Ge's and GaAs's. A silica-rich glass may melt only in part, as half or more of a silica layer's bonds outlasted it too.", "A stack has a gap if r²SCAN gives it over 0.3 eV at its one k-point. The others are averaged in, and the mean is unsound if they are the majority.", "By our own rule, a cell is partly crystallised if its cations' strongest Bragg peak is over half a perfect crystal's. Glassy ones have 0.15 to 0.4 of it, and some lie between.", "The hybrid's gaps of these glasses can miss those of real films by about 2 eV either way. Silica's is 9.9 eV against a measured 8.9 (Afanas'ev and Stesmans, 2000)."], "this_stack": {"electron_barrier_ev": 2.65, "hole_barrier_ev": 2.255, "r2scan_gap_at_one_k_point_ev": 1.201}, "mean_of_all_stacks": {"electron_barrier_ev": 2.602, "hole_barrier_ev": 2.302, "percent_with_a_gap": 100.0}, "partly_crystallised": false, "strongest_bragg_peak_of_the_cations": 0.194, "mean_atom_of_the_channel_faces": {"bonds_to_insulator_anions": 2.25, "bonds_to_insulator_cations": 0.062, "bonds_along_the_face": 0.125, "share_with_under_four_bonds": 0.062}, "largest_force_left_ev_angstrom": 0.31, "without_the_dft_melt": {"electron_barrier_ev": 2.502, "hole_barrier_ev": 2.401}, "share_of_face_bonds_that_outlasted_the_dft_melt": 0.18, "share_of_insulator_bonds_that_outlasted_it": 0.14, "oxygen_oxygen_bonds": 0, "structure_from_learned_potential": {"lattice_angstrom": [[11.81, 0.0, 0.0], [0.0, 11.81, 0.0], [0.0, 0.0, 32.481]], "sites_fractional": [["In", 0.9661, 0.9936, 0.4577], ["In", 0.2983, 0.2452, 0.465], ["In", 0.037, 0.5081, 0.4573], ["In", 0.2667, 0.7541, 0.4517], ["In", 0.4818, 0.9942, 0.4635], ["In", 0.7603, 0.2807, 0.4619], ["In", 0.4979, 0.4984, 0.4372], ["In", 0.739, 0.7449, 0.4581], ["P", 0.1433, 0.3645, 0.4137], ["P", 0.3721, 0.1133, 0.4094], ["P", 0.1183, 0.8806, 0.4158], ["P", 0.3727, 0.6329, 0.4009], ["P", 0.628, 0.3585, 0.4056], ["P", 0.8702, 0.1406, 0.4123], ["P", 0.6218, 0.8801, 0.4121], ["P", 0.8823, 0.6228, 0.4144], ["In", 0.0055, 0.2562, 0.3658], ["In", 0.2422, 0.9968, 0.3643], ["In", 0.9978, 0.7483, 0.366], ["In", 0.2443, 0.4945, 0.3631], ["In", 0.4943, 0.2393, 0.3627], ["In", 0.7485, 0.003, 0.3658], ["In", 0.5088, 0.7593, 0.3624], ["In", 0.7545, 0.5028, 0.3658], ["P", 0.125, 0.125, 0.3181], ["P", 0.375, 0.375, 0.3181], ["P", 0.125, 0.625, 0.3181], ["P", 0.375, 0.875, 0.3181], ["P", 0.625, 0.125, 0.3181], ["P", 0.875, 0.375, 0.3181], ["P", 0.625, 0.625, 0.3181], ["P", 0.875, 0.875, 0.3181], ["In", 0.0, 0.0, 0.2727], ["In", 0.25, 0.25, 0.2727], ["In", 0.0, 0.5, 0.2727], ["In", 0.25, 0.75, 0.2727], ["In", 0.5, 0.0, 0.2727], ["In", 0.75, 0.25, 0.2727], ["In", 0.5, 0.5, 0.2727], ["In", 0.75, 0.75, 0.2727], ["P", 0.125, 0.375, 0.2272], ["P", 0.375, 0.125, 0.2272], ["P", 0.125, 0.875, 0.2272], ["P", 0.375, 0.625, 0.2272], ["P", 0.625, 0.375, 0.2272], ["P", 0.875, 0.125, 0.2272], ["P", 0.625, 0.875, 0.2272], ["P", 0.875, 0.625, 0.2272], ["In", 0.0, 0.25, 0.1818], ["In", 0.25, 0.0, 0.1818], ["In", 0.0, 0.75, 0.1818], ["In", 0.25, 0.5, 0.1818], ["In", 0.5, 0.25, 0.1818], ["In", 0.75, 0.0, 0.1818], ["In", 0.5, 0.75, 0.1818], ["In", 0.75, 0.5, 0.1818], ["P", 0.125, 0.125, 0.1363], ["P", 0.375, 0.375, 0.1363], ["P", 0.125, 0.625, 0.1363], ["P", 0.375, 0.875, 0.1363], ["P", 0.625, 0.125, 0.1363], ["P", 0.875, 0.375, 0.1363], ["P", 0.625, 0.625, 0.1363], ["P", 0.875, 0.875, 0.1363], ["In", 0.9976, 0.0035, 0.0929], ["In", 0.2534, 0.2547, 0.0871], ["In", 0.0065, 0.4904, 0.0885], ["In", 0.2527, 0.7451, 0.0932], ["In", 0.5006, 0.0056, 0.0899], ["In", 0.7543, 0.2493, 0.0908], ["In", 0.4991, 0.4985, 0.0914], ["In", 0.7486, 0.7524, 0.0912], ["P", 0.1345, 0.3784, 0.0363], ["P", 0.3977, 0.1431, 0.0402], ["P", 0.1349, 0.883, 0.0532], ["P", 0.362, 0.6116, 0.047], ["P", 0.6369, 0.3855, 0.0474], ["P", 0.878, 0.1231, 0.0443], ["P", 0.6189, 0.8744, 0.0439], ["P", 0.8797, 0.6276, 0.047], ["In", 0.0319, 0.2145, 0.9988], ["In", 0.2685, 0.9979, 0.0092], ["In", 0.0176, 0.7538, 0.0094], ["In", 0.2489, 0.5292, 0.9836], ["In", 0.541, 0.27, 0.9922], ["In", 0.7666, 0.9773, 0.0006], ["In", 0.4723, 0.7516, 0.0054], ["In", 0.722, 0.5471, 0.0044], ["Hf", 0.3947, 0.4538, 0.5347], ["Hf", 0.2392, 0.2996, 0.7214], ["Hf", 0.7865, 0.2623, 0.7795], ["Hf", 0.9721, 0.0077, 0.8175], ["O", 0.8789, 0.9075, 0.7802], ["Hf", 0.1116, 0.5767, 0.6441], ["O", 0.3824, 0.3142, 0.6883], ["O", 0.0228, 0.5362, 0.6943], ["Hf", 0.0411, 0.2111, 0.5364], ["Hf", 0.2839, 0.8427, 0.604], ["Hf", 0.1343, 0.1008, 0.9132], ["O", 0.2752, 0.2307, 0.7776], ["O", 0.1861, 0.7582, 0.5652], ["O", 0.1503, 0.0901, 0.976], ["O", 0.6841, 0.8251, 0.8281], ["O", 0.4891, 0.6005, 0.5316], ["O", 0.7715, 0.5261, 0.5685], ["O", 0.4443, 0.1516, 0.498], ["Hf", 0.6579, 0.8814, 0.8858], ["O", 0.5927, 0.9369, 0.5123], ["O", 0.0119, 0.6032, 0.7971], ["O", 0.7933, 0.4193, 0.4998], ["O", 0.9364, 0.7829, 0.6991], ["O", 0.3747, 0.0927, 0.8267], ["O", 0.8751, 0.1402, 0.808], ["O", 0.9409, 0.1384, 0.6408], ["Hf", 0.824, 0.2525, 0.6221], ["Hf", 0.35, 0.9293, 0.8608], ["O", 0.5104, 0.957, 0.8739], ["Hf", 0.0976, 0.3778, 0.9009], ["Hf", 0.4033, 0.559, 0.7757], ["Hf", 0.3509, 0.0276, 0.6775], ["Hf", 0.4715, 0.7405, 0.6967], ["Hf", 0.0496, 0.4406, 0.8043], ["Hf", 0.5701, 0.397, 0.8319], ["O", 0.2477, 0.4915, 0.6497], ["O", 0.9079, 0.3854, 0.7723], ["Hf", 0.2174, 0.7692, 0.7794], ["O", 0.3438, 0.8578, 0.977], ["O", 0.3485, 0.6353, 0.9387], ["O", 0.0203, 0.006, 0.6928], ["Hf", 0.557, 0.5396, 0.9253], ["O", 0.7308, 0.5089, 0.9433], ["O", 0.5084, 0.4024, 0.9526], ["Hf", 0.8655, 0.0722, 0.6949], ["Hf", 0.5926, 0.0788, 0.7248], ["O", 0.422, 0.0474, 0.7354], ["O", 0.7898, 0.2941, 0.9034], ["O", 0.8547, 0.6022, 0.8613], ["O", 0.2052, 0.188, 0.5163], ["O", 0.3034, 0.4789, 0.7339], ["O", 0.8199, 0.5387, 0.7192], ["O", 0.3672, 0.7112, 0.7433], ["Hf", 0.6994, 0.6505, 0.841], ["O", 0.2053, 0.2242, 0.8786], ["O", 0.6895, 0.161, 0.5054], ["O", 0.9411, 0.088, 0.5139], ["Hf", 0.8398, 0.4543, 0.8993], ["O", 0.3163, 0.7722, 0.8807], ["O", 0.5223, 0.0533, 0.6661], ["O", 0.2167, 0.9064, 0.7342], ["O", 0.5673, 0.5965, 0.8034], ["O", 0.438, 0.8045, 0.5816], ["O", 0.9792, 0.5825, 0.5134], ["Hf", 0.1164, 0.1256, 0.6523], ["Hf", 0.9307, 0.9186, 0.9261], ["O", 0.6931, 0.0592, 0.8708], ["O", 0.6587, 0.2448, 0.8233], ["O", 0.4774, 0.2597, 0.8587], ["O", 0.0975, 0.2829, 0.6812], ["O", 0.199, 0.423, 0.8426], ["O", 0.7835, 0.6855, 0.779], ["O", 0.8624, 0.3688, 0.66], ["Hf", 0.3904, 0.4793, 0.6814], ["O", 0.113, 0.715, 0.7351], ["O", 0.892, 0.8289, 0.8757], ["O", 0.253, 0.5126, 0.5557], ["O", 0.2872, 0.6329, 0.8137], ["O", 0.1252, 0.1693, 0.5901], ["O", 0.4473, 0.5128, 0.8744], ["Hf", 0.6196, 0.0778, 0.6151], ["O", 0.2256, 0.1227, 0.7101], ["O", 0.1743, 0.6278, 0.4803], ["O", 0.297, 0.1432, 0.6349], ["O", 0.0862, 0.8202, 0.8174], ["O", 0.4187, 0.4031, 0.8024], ["O", 0.6498, 0.1507, 0.9663], ["Hf", 0.3001, 0.143, 0.5721], ["O", 0.917, 0.2934, 0.5729], ["O", 0.6264, 0.713, 0.893], ["O", 0.402, 0.8312, 0.4844], ["O", 0.6745, 0.7213, 0.521], ["Hf", 0.7464, 0.0041, 0.5217], ["O", 0.6682, 0.2287, 0.5908], ["O", 0.0558, 0.247, 0.9359], ["O", 0.6874, 0.4264, 0.7841], ["O", 0.64, 0.5811, 0.4612], ["Hf", 0.1342, 0.6185, 0.5409], ["O", 0.8305, 0.8984, 0.4832], ["O", 0.3116, 0.8988, 0.8026], ["O", 0.453, 0.6251, 0.6559], ["O", 0.3922, 0.2992, 0.5613], ["O", 0.2833, 0.9791, 0.5704], ["Hf", 0.9102, 0.4571, 0.5473], ["O", 0.1498, 0.6776, 0.9772], ["O", 0.8886, 0.2114, 0.7257], ["Hf", 0.2679, 0.0494, 0.7708], ["Hf", 0.7573, 0.1427, 0.9206], ["Hf", 0.3192, 0.2762, 0.8348], ["Hf", 0.9996, 0.7074, 0.8509], ["O", 0.3742, 0.4084, 0.4767], ["Hf", 0.0997, 0.8494, 0.6925], ["Hf", 0.6638, 0.5398, 0.5218], ["O", 0.1597, 0.7378, 0.6482], ["O", 0.6223, 0.7542, 0.7281], ["Hf", 0.235, 0.7828, 0.9373], ["O", 0.1242, 0.6511, 0.8845], ["O", 0.1947, 0.9567, 0.6496], ["Hf", 0.2913, 0.5811, 0.8789], ["O", 0.5694, 0.3944, 0.5282], ["O", 0.0248, 0.3592, 0.508], ["O", 0.2644, 0.9934, 0.9059], ["O", 0.1088, 0.3794, 0.7515], ["O", 0.5809, 0.6375, 0.9778], ["O", 0.8953, 0.8555, 0.9829], ["Hf", 0.9617, 0.3727, 0.7102], ["O", 0.8944, 0.0797, 0.948], ["O", 0.7333, 0.1329, 0.6595], ["Hf", 0.9437, 0.6529, 0.7355], ["O", 0.661, 0.218, 0.7401], ["O", 0.2307, 0.4605, 0.9235], ["O", 0.5193, 0.5375, 0.7249], ["O", 0.6643, 0.4917, 0.8711], ["O", 0.9784, 0.4648, 0.9316], ["O", 0.0087, 0.0314, 0.8798], ["O", 0.0893, 0.8712, 0.9359], ["O", 0.7387, 0.934, 0.9352], ["O", 0.7315, 0.9759, 0.7183], ["Hf", 0.5478, 0.2271, 0.5397], ["Hf", 0.7244, 0.8603, 0.7682], ["Hf", 0.56, 0.108, 0.8348], ["O", 0.7291, 0.9896, 0.5815], ["Hf", 0.511, 0.7779, 0.5295], ["O", 0.9737, 0.3889, 0.8559], ["O", 0.6087, 0.0114, 0.7849], ["O", 0.0364, 0.5423, 0.5901], ["Hf", 0.6767, 0.5679, 0.7481], ["O", 0.1154, 0.0576, 0.7957], ["O", 0.3914, 0.8625, 0.6648], ["O", 0.4848, 0.1055, 0.5798]]}, "structure_after_r2scan_melt": {"lattice_angstrom": [[11.81, 0.0, 0.0], [0.0, 11.81, 0.0], [0.0, 0.0, 32.481]], "sites_fractional": [["In", 0.9781, 0.0074, 0.4608], ["In", 0.3354, 0.2894, 0.4652], ["In", 0.0131, 0.492, 0.442], ["In", 0.2292, 0.7418, 0.4464], ["In", 0.4901, 0.9601, 0.4539], ["In", 0.7586, 0.2642, 0.4632], ["In", 0.518, 0.5409, 0.4548], ["In", 0.7608, 0.7416, 0.4732], ["P", 0.1548, 0.3582, 0.4129], ["P", 0.3937, 0.128, 0.4168], ["P", 0.1118, 0.8874, 0.4112], ["P", 0.3772, 0.6342, 0.407], ["P", 0.6279, 0.388, 0.4152], ["P", 0.8686, 0.1354, 0.4117], ["P", 0.6424, 0.8584, 0.4129], ["P", 0.8768, 0.6321, 0.411], ["In", 0.0066, 0.2512, 0.3663], ["In", 0.2521, 0.0069, 0.3671], ["In", 0.9969, 0.7565, 0.3639], ["In", 0.2556, 0.4989, 0.3635], ["In", 0.5078, 0.2575, 0.3659], ["In", 0.7483, 0.9997, 0.3657], ["In", 0.5078, 0.7582, 0.3629], ["In", 0.7506, 0.5043, 0.3659], ["P", 0.125, 0.125, 0.3181], ["P", 0.375, 0.375, 0.3181], ["P", 0.125, 0.625, 0.3181], ["P", 0.375, 0.875, 0.3181], ["P", 0.625, 0.125, 0.3181], ["P", 0.875, 0.375, 0.3181], ["P", 0.625, 0.625, 0.3181], ["P", 0.875, 0.875, 0.3181], ["In", 0.0, 0.0, 0.2727], ["In", 0.25, 0.25, 0.2727], ["In", 0.0, 0.5, 0.2727], ["In", 0.25, 0.75, 0.2727], ["In", 0.5, 0.0, 0.2727], ["In", 0.75, 0.25, 0.2727], ["In", 0.5, 0.5, 0.2727], ["In", 0.75, 0.75, 0.2727], ["P", 0.125, 0.375, 0.2272], ["P", 0.375, 0.125, 0.2272], ["P", 0.125, 0.875, 0.2272], ["P", 0.375, 0.625, 0.2272], ["P", 0.625, 0.375, 0.2272], ["P", 0.875, 0.125, 0.2272], ["P", 0.625, 0.875, 0.2272], ["P", 0.875, 0.625, 0.2272], ["In", 0.0, 0.25, 0.1818], ["In", 0.25, 0.0, 0.1818], ["In", 0.0, 0.75, 0.1818], ["In", 0.25, 0.5, 0.1818], ["In", 0.5, 0.25, 0.1818], ["In", 0.75, 0.0, 0.1818], ["In", 0.5, 0.75, 0.1818], ["In", 0.75, 0.5, 0.1818], ["P", 0.125, 0.125, 0.1363], ["P", 0.375, 0.375, 0.1363], ["P", 0.125, 0.625, 0.1363], ["P", 0.375, 0.875, 0.1363], ["P", 0.625, 0.125, 0.1363], ["P", 0.875, 0.375, 0.1363], ["P", 0.625, 0.625, 0.1363], ["P", 0.875, 0.875, 0.1363], ["In", 0.0067, 0.9947, 0.089], ["In", 0.2585, 0.2343, 0.0904], ["In", 0.003, 0.4961, 0.0884], ["In", 0.2548, 0.7485, 0.089], ["In", 0.5085, 0.9992, 0.0884], ["In", 0.7534, 0.2412, 0.0896], ["In", 0.504, 0.4965, 0.0914], ["In", 0.7509, 0.7518, 0.0886], ["P", 0.1205, 0.3501, 0.0453], ["P", 0.3931, 0.121, 0.0392], ["P", 0.1241, 0.8649, 0.0408], ["P", 0.3817, 0.6193, 0.0451], ["P", 0.6296, 0.3711, 0.0434], ["P", 0.8757, 0.1111, 0.0406], ["P", 0.6386, 0.8857, 0.0377], ["P", 0.8803, 0.6348, 0.0445], ["In", 0.0116, 0.217, 0.9939], ["In", 0.2677, 0.9811, 0.9993], ["In", 0.9378, 0.8084, 0.9964], ["In", 0.2805, 0.5158, 0.9858], ["In", 0.5259, 0.2453, 0.9899], ["In", 0.7595, 0.0083, 0.9807], ["In", 0.5127, 0.7438, 0.0022], ["In", 0.7404, 0.5217, 0.0022], ["Hf", 0.8532, 0.4488, 0.5287], ["Hf", 0.3721, 0.1376, 0.7699], ["Hf", 0.6573, 0.383, 0.8419], ["Hf", 0.0801, 0.9993, 0.7792], ["O", 0.7116, 0.019, 0.7519], ["Hf", 0.8436, 0.6845, 0.5748], ["O", 0.0203, 0.3561, 0.7428], ["O", 0.8249, 0.5216, 0.7332], ["Hf", 0.1261, 0.1227, 0.5619], ["Hf", 0.1076, 0.7944, 0.6007], ["Hf", 0.8227, 0.1227, 0.7877], ["O", 0.3377, 0.835, 0.867], ["O", 0.0394, 0.0425, 0.6024], ["O", 0.631, 0.2521, 0.8864], ["O", 0.3202, 0.3073, 0.7653], ["O", 0.4082, 0.4438, 0.4902], ["O", 0.7414, 0.1473, 0.5135], ["O", 0.1071, 0.2797, 0.587], ["Hf", 0.6137, 0.8782, 0.8809], ["O", 0.1736, 0.7719, 0.5346], ["O", 0.6868, 0.4763, 0.7908], ["O", 0.2661, 0.5174, 0.5572], ["O", 0.0344, 0.6456, 0.5818], ["O", 0.5247, 0.0087, 0.8903], ["O", 0.9128, 0.1181, 0.8493], ["O", 0.1472, 0.4559, 0.6346], ["Hf", 0.9889, 0.4016, 0.6064], ["Hf", 0.1848, 0.9242, 0.8803], ["O", 0.2596, 0.0593, 0.9], ["Hf", 0.2555, 0.2104, 0.9289], ["Hf", 0.4433, 0.375, 0.7224], ["Hf", 0.3822, 0.8503, 0.628], ["Hf", 0.2978, 0.8845, 0.5354], ["Hf", 0.8713, 0.4263, 0.7825], ["Hf", 0.9597, 0.2551, 0.877], ["O", 0.2401, 0.6654, 0.7062], ["O", 0.7595, 0.818, 0.8447], ["Hf", 0.1902, 0.4311, 0.8833], ["O", 0.3751, 0.8311, 0.9685], ["O", 0.1833, 0.7962, 0.9228], ["O", 0.9249, 0.6779, 0.9162], ["Hf", 0.5588, 0.545, 0.9209], ["O", 0.6933, 0.532, 0.8819], ["O", 0.17, 0.1342, 0.9751], ["Hf", 0.6474, 0.1299, 0.7075], ["Hf", 0.8949, 0.9519, 0.6319], ["O", 0.2802, 0.9314, 0.6703], ["O", 0.5926, 0.3951, 0.9485], ["O", 0.8183, 0.4501, 0.9506], ["O", 0.6855, 0.6444, 0.5961], ["O", 0.4197, 0.7963, 0.5636], ["O", 0.5727, 0.9602, 0.5092], ["O", 0.0093, 0.3286, 0.8225], ["Hf", 0.399, 0.4018, 0.8202], ["O", 0.7254, 0.0252, 0.829], ["O", 0.0285, 0.455, 0.5362], ["O", 0.373, 0.2644, 0.5283], ["Hf", 0.74, 0.2999, 0.934], ["O", 0.9124, 0.9484, 0.7954], ["O", 0.799, 0.2052, 0.7267], ["O", 0.1423, 0.1927, 0.6838], ["O", 0.5862, 0.4418, 0.6984], ["O", 0.3436, 0.8682, 0.4759], ["O", 0.8859, 0.3937, 0.471], ["Hf", 0.1352, 0.3005, 0.7825], ["Hf", 0.8627, 0.9538, 0.8637], ["O", 0.3415, 0.2844, 0.8691], ["O", 0.5532, 0.8658, 0.819], ["O", 0.1955, 0.9353, 0.8185], ["O", 0.3487, 0.7708, 0.7759], ["O", 0.1973, 0.1385, 0.7821], ["O", 0.5642, 0.8349, 0.6215], ["O", 0.7214, 0.7971, 0.5425], ["Hf", 0.2683, 0.5692, 0.6587], ["O", 0.4416, 0.7939, 0.6856], ["O", 0.5006, 0.2069, 0.7265], ["O", 0.2469, 0.1337, 0.6168], ["O", 0.905, 0.2249, 0.9371], ["O", 0.8898, 0.5298, 0.8285], ["O", 0.6257, 0.6283, 0.9711], ["Hf", 0.6123, 0.013, 0.6218], ["O", 0.3115, 0.3923, 0.6842], ["O", 0.8683, 0.3088, 0.5712], ["O", 0.9479, 0.3252, 0.6568], ["O", 0.7537, 0.9481, 0.9142], ["O", 0.048, 0.8724, 0.651], ["O", 0.1211, 0.2635, 0.8932], ["Hf", 0.2208, 0.2975, 0.6401], ["O", 0.5784, 0.9847, 0.6838], ["O", 0.6823, 0.1687, 0.9697], ["O", 0.4289, 0.5586, 0.6425], ["O", 0.8421, 0.9148, 0.4854], ["Hf", 0.7311, 0.9802, 0.5257], ["O", 0.0511, 0.0812, 0.5113], ["O", 0.8176, 0.3555, 0.8784], ["O", 0.4547, 0.4851, 0.7682], ["O", 0.848, 0.6225, 0.5169], ["Hf", 0.1307, 0.59, 0.5351], ["O", 0.2862, 0.0617, 0.5391], ["O", 0.6672, 0.7552, 0.7459], ["O", 0.1274, 0.6112, 0.4734], ["O", 0.6982, 0.368, 0.5228], ["O", 0.2484, 0.7145, 0.6239], ["Hf", 0.2916, 0.8227, 0.7224], ["O", 0.2401, 0.3908, 0.0285], ["O", 0.4159, 0.077, 0.8229], ["Hf", 0.9626, 0.22, 0.7028], ["Hf", 0.4827, 0.1701, 0.8755], ["Hf", 0.1399, 0.0231, 0.6579], ["Hf", 0.8633, 0.5372, 0.8904], ["O", 0.5952, 0.6617, 0.4945], ["Hf", 0.6194, 0.8064, 0.6831], ["Hf", 0.7023, 0.2628, 0.5703], ["O", 0.6508, 0.6402, 0.6766], ["O", 0.5101, 0.5553, 0.5679], ["Hf", 0.0894, 0.6505, 0.9233], ["O", 0.986, 0.1421, 0.7636], ["O", 0.1424, 0.9261, 0.7318], ["Hf", 0.3542, 0.7346, 0.9177], ["O", 0.7638, 0.0064, 0.5875], ["O", 0.8635, 0.5184, 0.5908], ["O", 0.1285, 0.6043, 0.9772], ["O", 0.5309, 0.7385, 0.9035], ["O", 0.4017, 0.5855, 0.9437], ["O", 0.0365, 0.4888, 0.8973], ["Hf", 0.6688, 0.5624, 0.7358], ["O", 0.7808, 0.2854, 0.8028], ["O", 0.524, 0.2827, 0.8183], ["Hf", 0.5718, 0.7124, 0.5555], ["O", 0.6337, 0.3807, 0.6058], ["O", 0.4988, 0.4729, 0.8629], ["O", 0.5672, 0.1513, 0.5785], ["O", 0.2328, 0.5971, 0.8914], ["O", 0.2512, 0.386, 0.9399], ["O", 0.0173, 0.9254, 0.8828], ["O", 0.3695, 0.9775, 0.752], ["O", 0.428, 0.1948, 0.9372], ["O", 0.9284, 0.8277, 0.5885], ["Hf", 0.4001, 0.4292, 0.5534], ["Hf", 0.7038, 0.8786, 0.7901], ["Hf", 0.3855, 0.8964, 0.8113], ["O", 0.4391, 0.0062, 0.6095], ["Hf", 0.3941, 0.1538, 0.5775], ["O", 0.2217, 0.4206, 0.8213], ["O", 0.3687, 0.3156, 0.6035], ["O", 0.766, 0.8825, 0.6609], ["Hf", 0.5913, 0.5269, 0.6315], ["O", 0.2278, 0.9152, 0.5936], ["O", 0.9586, 0.0627, 0.676], ["O", 0.6824, 0.1507, 0.6496]]}, "structure_after_r2scan": {"lattice_angstrom": [[11.81, 0.0, 0.0], [0.0, 11.81, 0.0], [0.0, 0.0, 32.481]], "sites_fractional": [["In", 0.9742, 0.002, 0.4615], ["In", 0.3301, 0.2958, 0.4672], ["In", 0.0091, 0.4949, 0.4435], ["In", 0.2268, 0.7393, 0.4467], ["In", 0.4834, 0.9594, 0.4556], ["In", 0.7515, 0.2667, 0.462], ["In", 0.5172, 0.5432, 0.457], ["In", 0.7492, 0.7459, 0.4719], ["P", 0.1513, 0.3591, 0.4145], ["P", 0.3866, 0.1289, 0.4177], ["P", 0.1062, 0.8856, 0.4118], ["P", 0.3741, 0.6303, 0.4071], ["P", 0.6218, 0.3864, 0.4144], ["P", 0.8682, 0.1347, 0.4126], ["P", 0.632, 0.861, 0.4121], ["P", 0.8696, 0.6336, 0.4124], ["In", 0.0042, 0.2488, 0.3664], ["In", 0.2495, 0.0056, 0.3675], ["In", 0.9948, 0.7508, 0.364], ["In", 0.2507, 0.4964, 0.3641], ["In", 0.5035, 0.2531, 0.3658], ["In", 0.7492, 0.9997, 0.3664], ["In", 0.5032, 0.7531, 0.3628], ["In", 0.7514, 0.5025, 0.3654], ["P", 0.125, 0.125, 0.3181], ["P", 0.375, 0.375, 0.3181], ["P", 0.125, 0.625, 0.3181], ["P", 0.375, 0.875, 0.3181], ["P", 0.625, 0.125, 0.3181], ["P", 0.875, 0.375, 0.3181], ["P", 0.625, 0.625, 0.3181], ["P", 0.875, 0.875, 0.3181], ["In", 0.0, 0.0, 0.2727], ["In", 0.25, 0.25, 0.2727], ["In", 0.0, 0.5, 0.2727], ["In", 0.25, 0.75, 0.2727], ["In", 0.5, 0.0, 0.2727], ["In", 0.75, 0.25, 0.2727], ["In", 0.5, 0.5, 0.2727], ["In", 0.75, 0.75, 0.2727], ["P", 0.125, 0.375, 0.2272], ["P", 0.375, 0.125, 0.2272], ["P", 0.125, 0.875, 0.2272], ["P", 0.375, 0.625, 0.2272], ["P", 0.625, 0.375, 0.2272], ["P", 0.875, 0.125, 0.2272], ["P", 0.625, 0.875, 0.2272], ["P", 0.875, 0.625, 0.2272], ["In", 0.0, 0.25, 0.1818], ["In", 0.25, 0.0, 0.1818], ["In", 0.0, 0.75, 0.1818], ["In", 0.25, 0.5, 0.1818], ["In", 0.5, 0.25, 0.1818], ["In", 0.75, 0.0, 0.1818], ["In", 0.5, 0.75, 0.1818], ["In", 0.75, 0.5, 0.1818], ["P", 0.125, 0.125, 0.1363], ["P", 0.375, 0.375, 0.1363], ["P", 0.125, 0.625, 0.1363], ["P", 0.375, 0.875, 0.1363], ["P", 0.625, 0.125, 0.1363], ["P", 0.875, 0.375, 0.1363], ["P", 0.625, 0.625, 0.1363], ["P", 0.875, 0.875, 0.1363], ["In", 0.0034, 0.9975, 0.0889], ["In", 0.2558, 0.2381, 0.0896], ["In", 0.0035, 0.4997, 0.0867], ["In", 0.2484, 0.7483, 0.089], ["In", 0.5059, 0.998, 0.0883], ["In", 0.7512, 0.2486, 0.0886], ["In", 0.5, 0.4984, 0.0901], ["In", 0.7476, 0.7547, 0.0886], ["P", 0.1198, 0.3496, 0.043], ["P", 0.3891, 0.1247, 0.0397], ["P", 0.1177, 0.8648, 0.0413], ["P", 0.3742, 0.6206, 0.0447], ["P", 0.6253, 0.3768, 0.0435], ["P", 0.8662, 0.1098, 0.0419], ["P", 0.6309, 0.886, 0.0368], ["P", 0.8806, 0.6393, 0.0432], ["In", 1.0, 0.2175, 0.9957], ["In", 0.2635, 0.9781, 0.0024], ["In", 0.9298, 0.8153, 0.9947], ["In", 0.2748, 0.5222, 0.9828], ["In", 0.5186, 0.2498, 0.9897], ["In", 0.7502, 0.0103, 0.9802], ["In", 0.5006, 0.7454, 0.0013], ["In", 0.7364, 0.5298, 0.0026], ["Hf", 0.8399, 0.4546, 0.5274], ["Hf", 0.3575, 0.1552, 0.7692], ["Hf", 0.6552, 0.3934, 0.8413], ["Hf", 0.0688, 0.0206, 0.7785], ["O", 0.6983, 0.0316, 0.7523], ["Hf", 0.8296, 0.6903, 0.574], ["O", 0.9974, 0.3742, 0.7496], ["O", 0.7944, 0.5401, 0.7295], ["Hf", 0.1158, 0.1117, 0.5663], ["Hf", 0.084, 0.8064, 0.5992], ["Hf", 0.811, 0.1371, 0.7889], ["O", 0.3271, 0.8558, 0.8672], ["O", 0.0117, 0.0572, 0.6079], ["O", 0.6226, 0.2647, 0.8853], ["O", 0.318, 0.3286, 0.7636], ["O", 0.4049, 0.4495, 0.4919], ["O", 0.7244, 0.1543, 0.5132], ["O", 0.0896, 0.2776, 0.5882], ["Hf", 0.6012, 0.8977, 0.8807], ["O", 0.1594, 0.773, 0.5338], ["O", 0.6725, 0.4899, 0.7898], ["O", 0.257, 0.5164, 0.5583], ["O", 0.0174, 0.6568, 0.5804], ["O", 0.5148, 0.033, 0.8895], ["O", 0.9002, 0.1335, 0.8499], ["O", 0.1239, 0.466, 0.6326], ["Hf", 0.9708, 0.403, 0.6047], ["Hf", 0.1737, 0.9444, 0.8829], ["O", 0.2486, 0.0757, 0.9054], ["Hf", 0.247, 0.2199, 0.9394], ["Hf", 0.4294, 0.3879, 0.7165], ["Hf", 0.3662, 0.8594, 0.6268], ["Hf", 0.2784, 0.894, 0.5327], ["Hf", 0.8483, 0.4495, 0.7775], ["Hf", 0.9588, 0.261, 0.8815], ["O", 0.2216, 0.6788, 0.7029], ["O", 0.7459, 0.8327, 0.8434], ["Hf", 0.1859, 0.4249, 0.8798], ["O", 0.3656, 0.8403, 0.9684], ["O", 0.1725, 0.8052, 0.9209], ["O", 0.9202, 0.6813, 0.9133], ["Hf", 0.5547, 0.5539, 0.9203], ["O", 0.6902, 0.5348, 0.8809], ["O", 0.1608, 0.1339, 0.982], ["Hf", 0.6341, 0.1395, 0.7077], ["Hf", 0.8745, 0.9622, 0.6335], ["O", 0.2581, 0.9385, 0.6667], ["O", 0.5843, 0.4052, 0.948], ["O", 0.8103, 0.459, 0.9498], ["O", 0.6697, 0.6547, 0.5955], ["O", 0.3976, 0.8125, 0.5628], ["O", 0.5642, 0.9509, 0.5128], ["O", 0.0531, 0.3293, 0.8344], ["Hf", 0.3968, 0.4258, 0.8167], ["O", 0.7146, 0.0382, 0.8288], ["O", 0.0142, 0.4618, 0.5375], ["O", 0.3764, 0.27, 0.529], ["Hf", 0.731, 0.3082, 0.9339], ["O", 0.9116, 0.9622, 0.7983], ["O", 0.7808, 0.2209, 0.7273], ["O", 0.1203, 0.2056, 0.6842], ["O", 0.5724, 0.4492, 0.6903], ["O", 0.3353, 0.8677, 0.4754], ["O", 0.8806, 0.3935, 0.4719], ["Hf", 0.1367, 0.3333, 0.7833], ["Hf", 0.8547, 0.9649, 0.8626], ["O", 0.3272, 0.3091, 0.8619], ["O", 0.5361, 0.8865, 0.8181], ["O", 0.1818, 0.9614, 0.8205], ["O", 0.3234, 0.7894, 0.7753], ["O", 0.1845, 0.1656, 0.7791], ["O", 0.5477, 0.8407, 0.62], ["O", 0.7159, 0.8039, 0.5421], ["Hf", 0.2471, 0.5818, 0.6555], ["O", 0.4203, 0.8073, 0.6852], ["O", 0.4856, 0.2209, 0.7253], ["O", 0.232, 0.1387, 0.6186], ["O", 0.8961, 0.2281, 0.9403], ["O", 0.8842, 0.5316, 0.8271], ["O", 0.6219, 0.6363, 0.9708], ["Hf", 0.5972, 0.0229, 0.6219], ["O", 0.2902, 0.4076, 0.682], ["O", 0.8453, 0.3146, 0.5708], ["O", 0.9253, 0.3363, 0.657], ["O", 0.7427, 0.956, 0.9139], ["O", 0.0284, 0.8804, 0.6522], ["O", 0.1133, 0.2694, 0.9066], ["Hf", 0.2017, 0.3054, 0.6391], ["O", 0.5593, 0.998, 0.6845], ["O", 0.6741, 0.1754, 0.9692], ["O", 0.4093, 0.5708, 0.6423], ["O", 0.8301, 0.915, 0.4848], ["Hf", 0.7222, 0.9848, 0.5261], ["O", 0.0467, 0.0603, 0.5152], ["O", 0.8182, 0.3579, 0.8796], ["O", 0.4635, 0.501, 0.76], ["O", 0.8324, 0.6261, 0.516], ["Hf", 0.1227, 0.5923, 0.5368], ["O", 0.2819, 0.0704, 0.5385], ["O", 0.6421, 0.7678, 0.7453], ["O", 0.1256, 0.6078, 0.475], ["O", 0.6837, 0.379, 0.5189], ["O", 0.2282, 0.7271, 0.6211], ["Hf", 0.2733, 0.8352, 0.72], ["O", 0.232, 0.3789, 0.0177], ["O", 0.4012, 0.0963, 0.8223], ["Hf", 0.9429, 0.2313, 0.7036], ["Hf", 0.4679, 0.1915, 0.8742], ["Hf", 0.1161, 0.0334, 0.6632], ["Hf", 0.862, 0.5375, 0.8902], ["O", 0.5858, 0.6732, 0.4942], ["Hf", 0.5982, 0.8192, 0.6843], ["Hf", 0.6802, 0.2722, 0.5665], ["O", 0.6219, 0.6526, 0.6759], ["O", 0.4911, 0.5781, 0.5669], ["Hf", 0.0865, 0.6517, 0.9213], ["O", 0.9693, 0.1547, 0.7633], ["O", 0.1228, 0.9522, 0.7276], ["Hf", 0.344, 0.7478, 0.9162], ["O", 0.7482, 0.0139, 0.5876], ["O", 0.8491, 0.5228, 0.5902], ["O", 0.1238, 0.6106, 0.976], ["O", 0.5199, 0.7602, 0.9028], ["O", 0.4016, 0.6034, 0.9439], ["O", 0.0305, 0.488, 0.8982], ["Hf", 0.6341, 0.572, 0.7341], ["O", 0.7778, 0.303, 0.8036], ["O", 0.5165, 0.3008, 0.8174], ["Hf", 0.5584, 0.7332, 0.5543], ["O", 0.5881, 0.3898, 0.5975], ["O", 0.4916, 0.4927, 0.8607], ["O", 0.5545, 0.1528, 0.5776], ["O", 0.2279, 0.5995, 0.891], ["O", 0.2612, 0.3984, 0.9358], ["O", 0.0073, 0.9495, 0.8859], ["O", 0.3482, 0.9974, 0.7509], ["O", 0.4209, 0.2149, 0.9359], ["O", 0.9076, 0.8388, 0.5899], ["Hf", 0.3996, 0.436, 0.5555], ["Hf", 0.6843, 0.891, 0.7897], ["Hf", 0.3638, 0.9153, 0.8104], ["O", 0.4232, 0.0167, 0.6119], ["Hf", 0.3801, 0.161, 0.5788], ["O", 0.2243, 0.4595, 0.8167], ["O", 0.3488, 0.3208, 0.6043], ["O", 0.7409, 0.8952, 0.6606], ["Hf", 0.5698, 0.5393, 0.6292], ["O", 0.1924, 0.9344, 0.5877], ["O", 0.9356, 0.0724, 0.6799], ["O", 0.6708, 0.1589, 0.6495]]}, "definitions": "The barrier for holes is the channel's valence edge less the insulator's, and that for electrons is the insulator's conduction edge less the channel's. By our own rule, the glass's valence edge passes over one filled level for every 20 anions, which in oxides usually puts it 0.2 to 0.7 eV under the highest, and with nitrogen can put it further. Its conduction edge passes over up to as many empty levels that are spread over fewer than ten atoms.", "run_times": ["r²SCAN and HSE06 on the channel's crystal in our DFT code (8 atoms): 28 s on 16 vCPUs (AMD EPYC).", "melt, quench and vibrations of the glass with PET-MAD, 6 runs (99 atoms): 858 to 1,550 s each on 4 vCPUs (AMD EPYC, Intel Xeon).", "r²SCAN relaxation of the glass in our DFT code, 6 runs (99 atoms): 121 to 575 s each on 16 vCPUs (AMD EPYC, Intel Xeon).", "levels of the glass in our DFT code, once with HSE06 and twice with dielectric-dependent PBE0, 6 runs (99 atoms): 457 to 883 s each on 16 vCPUs (AMD EPYC, Intel Xeon).", "melt and quench of the insulator on the channel with PET-MAD, 4 runs (238 atoms): 680 to 1,491 s each on 16 vCPUs (AMD EPYC, Intel Xeon).", "r²SCAN dynamics of the stack in our DFT code, 156 runs (238 atoms): 1,011 to 8,502 s each on 16 vCPUs (AMD EPYC, Intel Xeon).", "r²SCAN relaxation of the stack in our DFT code, 8 runs (238 atoms): 224 to 556 s each on 16 vCPUs (AMD EPYC, Intel Xeon)."]}